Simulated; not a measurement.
{"formula": "RbOH·H2O", "space_group": "Cmc2_1", "property": "Seebeck coefficient against doping and temperature", "of": {"carriers": "holes"}, "method": {"name": "Boltzmann equation at a constant relaxation time, on HSE06's bands with spin–orbit coupling, as our own script fitted them to its levels and r²SCAN's", "program": "The DFT code and BoltzTraP2 26.3.1", "known_error": "In our only tests with gaps over 1 eV in r²SCAN, on three oxides and TiCoSb, whose gaps reach 2.2 eV, it fell short of all 14 measured coefficients, typically by a third."}, "notes": ["BoltzTraP2 interpolated the bands from 114 k-points that symmetry leaves distinct, and misses further points near the edges by about 3 meV.", "Each mass is that of one parabolic band with as many holes and the same conductivity or Seebeck coefficient.", "The values without an axis are for grains of all orientations side by side.", "While one sign of carrier conducts, the coefficient depends on how the relaxation time changes with energy, and not on its length. The second set of values has scattering in proportion to the density of states, which in doped crystals missed measurements by more, nearly always falling short, and sometimes had the wrong sign.", "Doping only moves the Fermi level in the static crystal's bands, which is crude at 10²¹ per cm³. Phonon drag and polarons are left out, and whether the crystal can be so doped or so heated isn't calculated.", "The remaining notes are on the crystal's structure and ground state.", "The gap in r²SCAN is typically 20 to 30% too narrow, by our tests."], "caution": "Some of these results are doubtful; see the notes after them.", "values": {"net_doping_per_cm3": [1e+18, 1e+19, 1e+20, 1e+21], "seebeck_coefficient_microvolt_per_K": {"300 K": [845, 647, 449, 255], "600 K": [903, 705, 506, 308], "900 K": [932, 733, 535, 336]}, "seebeck_coefficient_with_scattering_by_density_of_states_microvolt_per_K": {"300 K": [766, 568, 371, 187], "600 K": [887, 689, 491, 297], "900 K": [944, 746, 547, 351]}, "seebeck_coefficient_by_axis_microvolt_per_K": {"a": {"300 K": [844, 646, 448, 254], "600 K": [908, 710, 511, 313], "900 K": [939, 740, 542, 343]}, "b": {"300 K": [830, 632, 434, 238], "600 K": [883, 684, 486, 287], "900 K": [911, 713, 514, 315]}, "c": {"300 K": [873, 674, 476, 281], "600 K": [915, 717, 518, 319], "900 K": [936, 738, 539, 340]}}, "conductivity_over_relaxation_time_1e18_per_ohm_m_s": {"300 K": [0.0027, 0.027, 0.27, 2.5], "600 K": [0.0017, 0.017, 0.17, 1.7], "900 K": [0.0014, 0.014, 0.14, 1.4]}, "conductivity_over_relaxation_time_by_axis_1e18_per_ohm_m_s": {"a": {"300 K": [0.0042, 0.042, 0.42, 3.9], "600 K": [0.0028, 0.028, 0.27, 2.7], "900 K": [0.0022, 0.022, 0.22, 2.2]}, "b": {"300 K": [0.0024, 0.024, 0.24, 2.2], "600 K": [0.0013, 0.013, 0.13, 1.3], "900 K": [0.00095, 0.0095, 0.095, 0.92]}, "c": {"300 K": [0.0015, 0.015, 0.15, 1.5], "600 K": [0.0012, 0.012, 0.12, 1.1], "900 K": [0.00094, 0.0094, 0.094, 0.93]}}, "fermi_level_below_the_valence_band_top_eV": {"300 K": [-0.19, -0.13, -0.07, -0.01], "600 K": [-0.45, -0.33, -0.21, -0.09], "900 K": [-0.71, -0.53, -0.35, -0.17]}, "conductivity_mass_in_electron_masses": {"300 K": [10, 10, 11, 11], "600 K": [16, 16, 16, 17], "900 K": [20, 20, 20, 21]}, "seebeck_mass_in_electron_masses": {"300 K": [15, 15, 15, 15], "600 K": [12, 12, 12, 12], "900 K": [9.9, 9.9, 9.9, 9.8]}, "highest_power_factor_over_relaxation_time_1e10_W_per_m_K2_s": {"300 K": 16, "600 K": 16, "900 K": 15}, "doping_at_that_power_factor_per_cm3": {"300 K": 1e+21, "600 K": 1e+21, "900 K": 1e+21}, "seebeck_coefficient_at_that_power_factor_microvolt_per_K": {"300 K": 255, "600 K": 308, "900 K": 336}, "gap_of_these_bands_eV": 6.14}, "structure": {"cell": {"a": 4.225, "b": 10.909, "c": 5.973}, "sites": [["Rb", "4a", 0, 0.1526, 0], ["O", "4a", 0, 0.1592, 0.4905], ["O", "4a", 0, 0.4666, 0.1015], ["H", "4a", 0, 0.4892, 0.2582], ["H", "8b", 0.1914, 0.1088, 0.5355]], "relaxed_in": "r²SCAN", "starting_structure": "a calculated one from the Materials Project"}, "ground_state": {"method": "r²SCAN", "program": "dft", "energy_above_hull_meV_per_atom": 0, "magnetic_order": "none"}, "notes_on_the_results": {"notes": ["The holes are so heavy that they may hop rather than move in bands, which the calculation assumes.", "The bands are r²SCAN's, corrected by a fit to HSE06's own levels at 65 k-points. Near the edges the fit misses a point that is left out of it by about 4 meV, on average.", "The bands have a gap of 6.14 eV, against a gap of 5.06 eV in r²SCAN with spin–orbit coupling.", "Within 0.3 eV of their top, the valence bands have maxima at a point near k = (0.29, 1, 0) (2 valleys), at a point near k = (0.25, 1, 0) (2 valleys, 0.03 eV lower), at Γ (one valley, 0.08 eV lower), at a point near k = (0.57, 0.01, 0.4) (2 valleys, 0.16 eV lower) and further off at other points. Here k is in the reciprocal axes of the conventional cell. Valleys with a barrier of under 15 meV between them count as one.", "The highest power factor is sought among the dopings of 10¹⁷ to 10²¹ per cm³ that give the coefficient the carriers' own sign, and leave the Fermi level within 0.5 eV of the gap. At 300, 600 and 900 K it is still rising at one of those limits."]}, "run_times": {"this_property": ["r²SCAN+SOC single point with band energies, 5 runs (12 atoms, 80 k-points): from 5 s (bands at 4 k-points) to 11 s (bands at 67 k-points) on 16 vCPUs (AMD EPYC), summing to 38 s.", "Gaussian-process model of a hybrid's correction to the bands, 3 runs: 1 to 3 s each on 4 vCPUs (AMD EPYC), summing to 6 s.", "HSE06+SOC single point with band energies, 2 runs (12 atoms, 48 k-points, light settings): 62 s (bands at 20 k-points) and 63 s (bands at 28 k-points) on 16 vCPUs (AMD EPYC).", "BoltzTraP2, band interpolation and Boltzmann transport (12 atoms, 14 bands, 114 irreducible k-points): 6 s on 4 vCPUs (AMD EPYC).", "BoltzTraP2, band interpolation and search for valleys (12 atoms, 14 bands, 114 irreducible k-points): 4 s on 4 vCPUs (AMD EPYC).", "Together these used 45 vCPU-minutes."]}}